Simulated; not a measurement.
{"formula": "Sc4Zr3O12", "space_group": "P1", "property": "Seebeck coefficient against doping and temperature", "of": {"carriers": "holes"}, "method": {"name": "Boltzmann equation at a constant relaxation time, on r²SCAN's bands with spin–orbit coupling", "program": "The DFT code and BoltzTraP2 26.3.1", "known_error": "In our only tests with gaps over 1 eV in r²SCAN, on three oxides and TiCoSb, whose gaps reach 2.2 eV, it fell short of all 14 measured coefficients, typically by a third. Our checks add no k-points between the lines that a note describes, so a value can occasionally be off by several times what they show, above all where many bands cross near an edge, as in a supercell."}, "notes": ["Each mass is that of one parabolic band with as many holes and the same conductivity or Seebeck coefficient.", "The values without an axis are for grains of all orientations side by side. In so low a symmetry the axes are the conductivity's principal ones, which are found anew at each doping and temperature.", "While one sign of carrier conducts, the coefficient depends on how the relaxation time changes with energy, and not on its length. The second set of values has scattering in proportion to the density of states, which in doped crystals missed measurements by more, nearly always falling short, and sometimes had the wrong sign.", "Doping only moves the Fermi level in the static crystal's bands, which is crude at 10²¹ per cm³. Phonon drag and polarons are left out, and whether the crystal can be so doped or so heated isn't calculated.", "The remaining notes are on the crystal's structure and ground state.", "The gap in r²SCAN is typically 20 to 30% too narrow, by our tests."], "caution": "Some of these results are doubtful; see the notes after them.", "values": {"net_doping_per_cm3": [1e+18, 1e+19, 1e+20, 1e+21], "seebeck_coefficient_microvolt_per_K": {"300 K": [735, 537, 338, 140], "600 K": [788, 590, 391, 193], "900 K": [822, 624, 425, 227]}, "seebeck_coefficient_with_scattering_by_density_of_states_microvolt_per_K": {"300 K": [714, 516, 318, 126], "600 K": [769, 571, 372, 173], "900 K": [801, 603, 404, 205]}, "seebeck_coefficient_by_axis_microvolt_per_K": {"best conducting": {"300 K": [715, 516, 318, 119], "600 K": [773, 574, 376, 178], "900 K": [810, 612, 414, 216]}, "second": {"300 K": [768, 570, 371, 164], "600 K": [804, 605, 407, 205], "900 K": [833, 634, 436, 237]}, "third": {"300 K": [753, 555, 356, 158], "600 K": [801, 603, 404, 204], "900 K": [831, 633, 434, 235]}}, "conductivity_over_relaxation_time_1e18_per_ohm_m_s": {"300 K": [0.005, 0.05, 0.49, 4.4], "600 K": [0.0035, 0.035, 0.34, 3.1], "900 K": [0.0025, 0.025, 0.25, 2.4]}, "conductivity_over_relaxation_time_by_axis_1e18_per_ohm_m_s": {"best conducting": {"300 K": [0.0084, 0.084, 0.83, 6.8], "600 K": [0.0051, 0.051, 0.5, 4.4], "900 K": [0.0035, 0.035, 0.35, 3.1]}, "second": {"300 K": [0.0035, 0.035, 0.35, 3.6], "600 K": [0.0029, 0.029, 0.29, 2.8], "900 K": [0.0023, 0.023, 0.23, 2.2]}, "third": {"300 K": [0.003, 0.03, 0.3, 2.9], "600 K": [0.0024, 0.024, 0.24, 2.3], "900 K": [0.0019, 0.019, 0.18, 1.7]}}, "fermi_level_below_the_valence_band_top_eV": {"300 K": [-0.17, -0.11, -0.05, 0.03], "600 K": [-0.38, -0.27, -0.14, -0.02], "900 K": [-0.62, -0.44, -0.26, -0.07]}, "conductivity_mass_in_electron_masses": {"300 K": [5.7, 5.7, 5.7, 6.4], "600 K": [8.1, 8.1, 8.2, 9.0], "900 K": [11, 11, 11, 12]}, "seebeck_mass_in_electron_masses": {"300 K": [6.5, 6.5, 6.4, 5.5], "600 K": [4.9, 4.9, 4.9, 4.5], "900 K": [4.2, 4.2, 4.2, 4.0]}, "highest_power_factor_over_relaxation_time_1e10_W_per_m_K2_s": {"300 K": 9.5, "600 K": 12, "900 K": 12}, "doping_at_that_power_factor_per_cm3": {"300 K": 6e+20, "600 K": 1e+21, "900 K": 1e+21}, "seebeck_coefficient_at_that_power_factor_microvolt_per_K": {"300 K": 183, "600 K": 193, "900 K": 227}, "gap_of_these_bands_eV": 4.58}, "structure": {"cell": {"a": 6.148, "b": 6.172, "c": 12.327, "alpha": 99.58, "beta": 99.46, "gamma": 99.53}, "sites": [["Sc", "1a", 0, 0, 0], ["Sc", "1a", -0.0036, 1.0004, 0.4964], ["Sc", "1a", 0.2786, 0.214, 0.3143], ["Sc", "1a", 0.4565, 0.7519, 0.9606], ["Sc", "1a", 0.5304, 0.2878, 0.0876], ["Sc", "1a", 0.5275, 0.2788, 0.5841], ["Sc", "1a", 0.7449, 0.9214, 0.7268], ["Sc", "1a", 0.816, 0.4629, 0.3524], ["Zr", "1a", 0.1322, 0.5998, 0.6533], ["Zr", "1a", 0.1349, 0.6007, 0.1558], ["Zr", "1a", 0.2754, 0.2128, 0.8136], ["Zr", "1a", 0.4465, 0.7428, 0.4632], ["Zr", "1a", 0.7478, 0.9195, 0.2256], ["Zr", "1a", 0.8236, 0.4719, 0.8517], ["O", "1a", 0.0364, 0.6647, 0.9961], ["O", "1a", 0.0547, 0.667, 0.4943], ["O", "1a", 0.0765, 0.9292, 0.2027], ["O", "1a", 0.08, 0.9204, 0.7092], ["O", "1a", 0.1988, 0.286, 0.1084], ["O", "1a", 0.1977, 0.2773, 0.617], ["O", "1a", 0.2158, 0.5406, 0.8192], ["O", "1a", 0.2352, 0.5471, 0.3163], ["O", "1a", 0.3167, 0.0249, 0.4445], ["O", "1a", 0.3166, 0.0271, 0.9418], ["O", "1a", 0.4545, 0.7101, 0.1262], ["O", "1a", 0.4558, 0.7009, 0.6283], ["O", "1a", 0.5606, 0.1808, 0.2462], ["O", "1a", 0.5592, 0.1841, 0.7476], ["O", "1a", 0.559, 0.4283, 0.4488], ["O", "1a", 0.5593, 0.4272, 0.9443], ["O", "1a", 0.707, 0.7851, 0.3674], ["O", "1a", 0.7129, 0.7837, 0.8648], ["O", "1a", 0.7196, 0.0301, 0.0673], ["O", "1a", 0.7156, 0.0203, 0.5669], ["O", "1a", 0.811, 0.5082, 0.6855], ["O", "1a", 0.81, 0.5276, 0.1884], ["O", "1a", 0.9563, 0.1883, 0.8686], ["O", "1a", 0.957, 0.1844, 0.3671]], "relaxed_in": "r²SCAN", "starting_structure": "a calculated one from the Materials Project"}, "ground_state": {"method": "r²SCAN", "program": "dft", "energy_above_hull_meV_per_atom": 20, "magnetic_order": "none"}, "notes_on_the_results": {"notes": ["The holes are so heavy that they may hop rather than move in bands, which the calculation assumes.", "The bands have a gap of 4.58 eV, against a gap of 4.58 eV without spin–orbit coupling.", "Within 0.3 eV of their top, the valence bands have maxima at a point near k = (0.37, −0.27, 0.19) (2 valleys), at Γ (one valley, 0.02 eV lower), at a point near k = (0.23, −0.18, 0.28) (2 valleys, 0.09 eV lower), at Γ (one valley, in one spin–orbit branch, 0.17 eV lower) and further off at other points. Here k is in the reciprocal axes of the conventional cell. Valleys with a barrier of under 15 meV between them count as one. Where the coupling parts the spins, a valley that is named for a point may lie beside it. Where two bands cross, the interpolation can make the crossing look like a valley.", "The sums count the calculated bands' states within 1.2 eV of the band edges, with BoltzTraP2's limit on the Fermi function's argument (fd._FD_XMAX) set to 60. For the second set, our script finds the mean squared velocity at each energy in bins of 0.005 meV, on up to eight randomly shifted k-meshes.", "BoltzTraP2 interpolated the bands from 914 k-points that symmetry leaves distinct, and misses further points near the edges by about 1 meV. The crystal's lattice planes lie up to 11.9 Å apart, so each k-point near a band edge was put on a line of 16 across the zone, at right angles to those planes. As a check, the sums were repeated with lines of half as many, and with a Fourier series that is smoother from one line to the next, each time with other random shifts. That changes the given tables of Seebeck coefficients and conductivities by 3% or less, with a coefficient's size taken as at least 86 μV/K and at most 500.", "The highest power factor is sought among the dopings of 10¹⁷ to 10²¹ per cm³ that give the coefficient the carriers' own sign, and leave the Fermi level within 0.5 eV of the gap. At 600 and 900 K it is still rising at one of those limits."]}, "run_times": {"this_property": ["r²SCAN+SOC single point with band energies, 2 runs (38 atoms, 24 k-points): 2.0 min (bands at 51 k-points) and 5.4 min (bands at 88 k-points) on 16 vCPUs (Intel Xeon).", "r²SCAN+SOC single point with band energies, 7 runs (38 atoms, 24 k-points): from 3.8 min (bands at 115 k-points) to 6.3 min (bands at 116 k-points) on 16 vCPUs (Intel Xeon), summing to 33 min.", "BoltzTraP2, band interpolation and Boltzmann transport, 3 runs (38 atoms, 82 bands): from 1.8 min (458 irreducible k-points) to 2.4 min (914 irreducible k-points) on 4 vCPUs (Intel Xeon), summing to 6.5 min.", "BoltzTraP2, band interpolation and search for valleys (38 atoms, 82 bands, 111 irreducible k-points): 3 s on 4 vCPUs (Intel Xeon).", "Together these used 11 vCPU-hours."]}}